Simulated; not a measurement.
{"material": "Ir(001) on GaN(11−20) (wurtzite structure)", "family": "metal films on covalent crystals", "design": {"metal": "Ir(001)", "substrate": "GaN(11-20)"}, "interface": "Ir(001) on GaN(11−20) (wurtzite structure)", "metal_structure": "fcc", "model": "A clean film on a clean face, at 0 K. It is strained to a common cell with at least six of its atoms to a layer, and never to a smaller one or a multiple of that, even where the two lattices match, so it usually meets the face at many different sites. The work of adhesion is the work to part them, or twice the metal's surface energy if that is less. The contact angle follows from it by the Young–Dupré equation.", "method": "r²SCAN+rVV10 with PAW at 450 eV, in the DFT code. The learned potential PET-MAD searched for the face's reconstruction and the film's placing, and DFT relaxed the lowest that it found, with the ceramic's lower half held and the film's outer layers rigid. There is no dipole correction. Each material's crystal and surface energy, and an insulator's band edges, were calculated once beforehand, and aren't among this design's timed runs.", "check_against_measurements": {"summary": "This method failed its check. The work of adhesion was compared with published wetting, mostly read at second hand. Nearly all is of liquid drops, whose works were divided by 0.78, the median ratio of the liquids' measured tensions to the calculated surface energies. On 27 pairs, changes were 0.65 J/m² off, where 0.45 was allowed and predicting none gives 0.61, and the values were 0.7 J/m² too high on average, perhaps because the measured faces were oxidised. Changes of metal on one crystal were 0.44 off, against 0.70, and changes of crystal 0.92, against 0.36. The angle was not scored, and the height and the barrier are unchecked. Only six of the listed crystals were compared, and no film of Sb, Bi or a compound.", "properties": {}}, "work_of_adhesion_J_per_m2": 2.86, "work_to_part_J_per_m2": 2.86, "work_to_part_before_sides_relax_J_per_m2": 4.51, "work_to_part_by_PET_MAD_J_per_m2": 2.05, "given_back_as_sides_relax_J_per_m2": {"film": 0.33, "ceramic": 1.31}, "contact_angle_degrees": 101, "metal_surface_energy_J_per_m2": 3.55, "ceramic_surface_energy_mean_of_both_faces_J_per_m2": 2.18, "first_layer_above_highest_ceramic_atom_angstrom": 1.67, "first_layer_to_nearest_ceramic_atom": {"Ir–Ga": {"least_angstrom": 2.38, "mean_angstrom": 2.58, "film_atoms": 15, "film_atoms_near_the_least": 13, "near_means_within_angstrom": 0.35}, "Ir–N": {"least_angstrom": 2.06, "mean_angstrom": 2.46, "film_atoms": 15, "film_atoms_near_the_least": 10, "near_means_within_angstrom": 0.35}}, "in_the_top_angstrom_of_a_cell_of_the_bare_face": "2 N and 2 Ga", "area_angstrom2": 113.8, "film_principal_strains": [0.0529, -0.0195], "angle_as_laid_between_film_shortest_in_plane_bond_and_face_shortest_repeat_degrees": 14.9, "k_mesh": [3, 3, 1], "electron_barrier_with_HSE06_edges_eV": 1.41, "ceramic_HSE06_gap_on_its_mesh_eV": 3.25, "barrier_range_over_the_middle_atoms_eV": 0.22, "barrier_definition": "The bulk's HSE06 conduction edge, lined up on the electrostatic potential at the slab's middle atoms, less the slab's r²SCAN+rVV10 Fermi level. The range is the span of those atoms' line-ups. That span is between single sites of a thin, relaxed slab, and isn't the mean's error. In 173 test designs the innermost atoms alone moved the mean by at most about 0.25 eV.", "bulk_HSE06_and_r2SCAN_edges_seconds_on_16_CPUs": 12, "structure_relaxed_by_PET_MAD": {"cell_angstrom": [[-11.003, 0.0, 0.0], [5.501, -10.345, 0.0], [0.0, 0.0, 26.66]], "elements": ["Ga", "Ga", "Ga", "Ga", "Ga", "Ga", "Ga", "Ga", "N", "N", "N", "N", "N", "N", "N", "N", "Ga", "Ga", "Ga", "Ga", "N", "N", "N", "N", "Ga", "Ga", "Ga", "Ga", "N", "N", "N", "N", "Ga", "Ga", "Ga", "Ga", "Ga", "Ga", "Ga", "Ga", "N", "N", "N", "N", "N", "N", "N", "N", "Ga", "Ga", "Ga", "Ga", "Ga", "Ga", "Ga", "Ga", "N", "N", "N", "N", "N", "N", "N", "N", "Ga", "Ga", "Ga", "Ga", "Ga", "Ga", "Ga", "Ga", "N", "N", "N", "N", "N", "N", "N", "N", "Ga", "Ga", "Ga", "Ga", "N", "N", "N", "N", "Ga", "Ga", "Ga", "Ga", "N", "N", "N", "N", "Ir", "Ir", "Ir", "Ir", "Ir", "Ir", "Ir", "Ir", "Ir", "Ir", "Ir", "Ir", "Ir", "Ir", "Ir", "Ir", "Ir", "Ir", "Ir", "Ir", "Ir", "Ir", "Ir", "Ir", "Ir", "Ir", "Ir", "Ir", "Ir", "Ir", "Ir", "Ir", "Ir", "Ir", "Ir", "Ir", "Ir", "Ir", "Ir", "Ir", "Ir", "Ir", "Ir", "Ir", "Ir", "Ir", "Ir", "Ir", "Ir", "Ir", "Ir", "Ir", "Ir", "Ir", "Ir", "Ir", "Ir", "Ir", "Ir", "Ir"], "positions_angstrom": [[-3.49, -0.123, 5.707], [-8.991, -0.123, 5.707], [2.011, -5.296, 5.707], [-3.49, -5.296, 5.707], [-2.012, -2.71, 5.707], [-7.513, -2.71, 5.707], [3.49, -7.882, 5.707], [-2.012, -7.882, 5.707], [-3.68, -1.934, 5.5], [-9.181, -1.934, 5.5], [1.822, -7.106, 5.5], [-3.68, -7.106, 5.5], [-1.822, -4.52, 5.5], [-7.324, -4.52, 5.5], [3.679, -9.693, 5.5], [-1.822, -9.693, 5.5], [-4.595, -2.586, 7.051], [0.906, -2.586, 7.051], [0.906, -7.758, 7.051], [-4.595, -7.758, 7.051], [-4.59, -4.531, 7.08], [0.911, -4.531, 7.08], [0.911, -9.704, 7.08], [-4.59, -9.704, 7.08], [4.595, -10.345, 7.051], [-0.906, -10.345, 7.051], [-6.408, -5.172, 7.051], [-0.906, -5.172, 7.051], [-0.912, -1.944, 7.08], [-6.413, -1.944, 7.08], [-6.413, -7.117, 7.08], [-0.912, -7.117, 7.08], [-3.668, -0.008, 8.689], [-9.169, -0.008, 8.689], [1.834, -5.181, 8.689], [-3.668, -5.181, 8.689], [-1.834, -2.595, 8.689], [-7.335, -2.595, 8.689], [3.668, -7.767, 8.689], [-1.834, -7.767, 8.689], [-3.668, -1.957, 8.689], [-9.169, -1.957, 8.689], [1.834, -7.13, 8.689], [-3.668, -7.13, 8.689], [-1.834, -4.544, 8.689], [-7.335, -4.544, 8.689], [3.668, -9.716, 8.689], [-1.834, -9.716, 8.689], [-0.884, -0.011, 10.257], [-6.377, -0.002, 10.236], [-6.463, -5.179, 10.306], [-0.929, -5.188, 10.27], [-4.558, -2.592, 10.266], [0.937, -2.597, 10.274], [0.896, -7.766, 10.263], [-4.624, -7.771, 10.275], [-0.884, -1.956, 10.268], [-6.38, -1.945, 10.247], [-6.46, -7.126, 10.335], [-0.955, -7.144, 10.306], [-4.631, -4.535, 10.248], [0.896, -4.547, 10.283], [0.959, -9.722, 10.301], [-4.552, -9.714, 10.322], [1.939, -10.383, 11.883], [-3.589, -10.338, 11.917], [1.748, -5.156, 11.934], [-3.706, -5.191, 11.784], [-1.726, -2.585, 11.902], [-7.305, -2.565, 11.813], [3.587, -7.757, 11.932], [-1.928, -7.81, 11.886], [-3.552, -1.982, 11.821], [-9.104, -1.924, 11.83], [1.78, -7.093, 11.856], [-3.755, -7.133, 11.881], [-1.907, -4.53, 11.833], [-7.438, -4.507, 11.86], [3.747, -9.689, 11.851], [-1.772, -9.739, 11.842], [-4.293, -2.761, 13.408], [1.098, -2.523, 13.484], [0.834, -7.747, 13.372], [-4.752, -7.079, 13.544], [-4.791, -4.758, 13.363], [0.668, -4.435, 13.385], [1.012, -9.676, 13.404], [-4.274, -9.937, 13.746], [-0.763, 0.124, 13.418], [-6.278, -0.106, 13.312], [-6.76, -4.566, 13.649], [-1.131, -5.218, 13.442], [-0.728, -1.797, 13.374], [-6.144, -2.062, 13.31], [-6.718, -7.421, 13.756], [-1.042, -7.172, 13.451], [-11.374, -12.871, 15.39], [-8.698, -12.49, 15.572], [-6.186, -11.946, 15.433], [-14.583, -11.16, 15.29], [-10.387, -15.672, 15.422], [-7.879, -15.181, 15.587], [-5.245, -14.668, 15.46], [-13.774, -13.824, 15.528], [-9.62, -18.95, 15.321], [-7.148, -17.942, 15.411], [-4.541, -17.291, 15.655], [-1.97, -16.608, 15.335], [-12.024, -10.309, 15.683], [-3.912, -20.057, 15.41], [-1.341, -19.161, 15.36], [-12.941, -12.071, 17.371], [-10.302, -11.394, 17.358], [-7.738, -10.651, 17.271], [-5.202, -10.037, 17.333], [-12.104, -14.864, 17.325], [-9.589, -14.111, 17.406], [-6.977, -13.503, 17.377], [-4.46, -12.755, 17.324], [-11.361, -17.576, 17.34], [-8.829, -16.98, 17.277], [-6.255, -16.221, 17.374], [-3.635, -15.53, 17.362], [-8.122, -19.604, 17.402], [-5.536, -18.963, 17.385], [-2.944, -18.355, 17.378], [-11.219, -13.119, 19.242], [-8.652, -12.429, 19.242], [-6.084, -11.74, 19.242], [-14.52, -11.05, 19.242], [-10.486, -15.878, 19.242], [-7.918, -15.188, 19.242], [-5.351, -14.498, 19.242], [-13.786, -13.809, 19.242], [-9.752, -18.637, 19.242], [-7.185, -17.947, 19.242], [-4.617, -17.257, 19.242], [-2.05, -16.568, 19.242], [-11.953, -10.36, 19.242], [-3.884, -20.016, 19.242], [-1.317, -19.326, 19.242], [-12.87, -12.084, 21.16], [-10.302, -11.395, 21.16], [-7.735, -10.705, 21.16], [-5.168, -10.015, 21.16], [-12.136, -14.843, 21.16], [-9.569, -14.154, 21.16], [-7.001, -13.464, 21.16], [-4.434, -12.774, 21.16], [-11.402, -17.602, 21.16], [-8.835, -16.912, 21.16], [-6.268, -16.223, 21.16], [-3.7, -15.533, 21.16], [-8.102, -19.671, 21.16], [-5.534, -18.982, 21.16], [-2.967, -18.292, 21.16]]}, "structure_relaxed_by_DFT": {"cell_angstrom": [[-11.003, 0.0, 0.0], [5.501, -10.345, 0.0], [0.0, 0.0, 26.66]], "elements": ["Ga", "Ga", "Ga", "Ga", "Ga", "Ga", "Ga", "Ga", "N", "N", "N", "N", "N", "N", "N", "N", "Ga", "Ga", "Ga", "Ga", "N", "N", "N", "N", "Ga", "Ga", "Ga", "Ga", "N", "N", "N", "N", "Ga", "Ga", "Ga", "Ga", "Ga", "Ga", "Ga", "Ga", "N", "N", "N", "N", "N", "N", "N", "N", "Ga", "Ga", "Ga", "Ga", "Ga", "Ga", "Ga", "Ga", "N", "N", "N", "N", "N", "N", "N", "N", "Ga", "Ga", "Ga", "Ga", "Ga", "Ga", "Ga", "Ga", "N", "N", "N", "N", "N", "N", "N", "N", "Ga", "Ga", "Ga", "Ga", "N", "N", "N", "N", "Ga", "Ga", "Ga", "Ga", "N", "N", "N", "N", "Ir", "Ir", "Ir", "Ir", "Ir", "Ir", "Ir", "Ir", "Ir", "Ir", "Ir", "Ir", "Ir", "Ir", "Ir", "Ir", "Ir", "Ir", "Ir", "Ir", "Ir", "Ir", "Ir", "Ir", "Ir", "Ir", "Ir", "Ir", "Ir", "Ir", "Ir", "Ir", "Ir", "Ir", "Ir", "Ir", "Ir", "Ir", "Ir", "Ir", "Ir", "Ir", "Ir", "Ir", "Ir", "Ir", "Ir", "Ir", "Ir", "Ir", "Ir", "Ir", "Ir", "Ir", "Ir", "Ir", "Ir", "Ir", "Ir", "Ir"], "positions_angstrom": [[-3.49, -0.123, 5.707], [-8.991, -0.123, 5.707], [2.011, -5.296, 5.707], [-3.49, -5.296, 5.707], [-2.012, -2.71, 5.707], [-7.513, -2.71, 5.707], [3.49, -7.882, 5.707], [-2.012, -7.882, 5.707], [-3.68, -1.934, 5.5], [-9.181, -1.934, 5.5], [1.822, -7.106, 5.5], [-3.68, -7.106, 5.5], [-1.822, -4.52, 5.5], [-7.324, -4.52, 5.5], [3.679, -9.693, 5.5], [-1.822, -9.693, 5.5], [-4.595, -2.586, 7.051], [0.906, -2.586, 7.051], [0.906, -7.758, 7.051], [-4.595, -7.758, 7.051], [-4.59, -4.531, 7.08], [0.911, -4.531, 7.08], [0.911, -9.704, 7.08], [-4.59, -9.704, 7.08], [4.595, -10.345, 7.051], [-0.906, -10.345, 7.051], [-6.408, -5.172, 7.051], [-0.906, -5.172, 7.051], [-0.912, -1.944, 7.08], [-6.413, -1.944, 7.08], [-6.413, -7.117, 7.08], [-0.912, -7.117, 7.08], [-3.668, -0.008, 8.689], [-9.169, -0.008, 8.689], [1.834, -5.181, 8.689], [-3.668, -5.181, 8.689], [-1.834, -2.595, 8.689], [-7.335, -2.595, 8.689], [3.668, -7.767, 8.689], [-1.834, -7.767, 8.689], [-3.668, -1.957, 8.689], [-9.169, -1.957, 8.689], [1.834, -7.13, 8.689], [-3.668, -7.13, 8.689], [-1.834, -4.544, 8.689], [-7.335, -4.544, 8.689], [3.668, -9.716, 8.689], [-1.834, -9.716, 8.689], [-0.884, -0.014, 10.252], [-6.379, -0.004, 10.236], [-6.466, -5.18, 10.304], [-0.927, -5.193, 10.266], [-4.554, -2.595, 10.261], [0.939, -2.6, 10.273], [0.896, -7.77, 10.262], [-4.628, -7.772, 10.264], [-0.877, -1.956, 10.255], [-6.372, -1.944, 10.229], [-6.46, -7.124, 10.33], [-0.954, -7.147, 10.297], [-4.637, -4.535, 10.238], [0.895, -4.548, 10.276], [0.957, -9.722, 10.29], [-4.557, -9.712, 10.312], [1.94, -10.398, 11.867], [-3.595, -10.34, 11.91], [1.745, -5.166, 11.93], [-3.701, -5.194, 11.766], [-1.714, -2.595, 11.891], [-7.306, -2.572, 11.785], [3.576, -7.763, 11.923], [-1.93, -7.826, 11.878], [-3.535, -1.987, 11.795], [-9.097, -1.921, 11.816], [1.778, -7.098, 11.848], [-3.753, -7.133, 11.856], [-1.909, -4.534, 11.812], [-7.446, -4.51, 11.845], [3.744, -9.686, 11.834], [-1.78, -9.75, 11.834], [-4.274, -2.774, 13.381], [1.112, -2.526, 13.481], [0.827, -7.786, 13.358], [-4.781, -7.054, 13.503], [-4.8, -4.764, 13.322], [0.654, -4.418, 13.338], [0.989, -9.703, 13.354], [-4.246, -9.906, 13.74], [-0.76, 0.109, 13.391], [-6.291, -0.153, 13.306], [-6.751, -4.522, 13.639], [-1.124, -5.228, 13.419], [-0.702, -1.796, 13.321], [-6.117, -2.102, 13.243], [-6.763, -7.427, 13.754], [-1.029, -7.17, 13.404], [-11.37, -12.878, 15.353], [-8.691, -12.458, 15.518], [-6.177, -11.902, 15.401], [-14.568, -11.139, 15.246], [-10.401, -15.714, 15.392], [-7.902, -15.162, 15.537], [-5.262, -14.642, 15.419], [-13.783, -13.818, 15.489], [-9.627, -18.897, 15.281], [-7.153, -17.915, 15.372], [-4.55, -17.273, 15.619], [-1.997, -16.584, 15.292], [-12.03, -10.312, 15.664], [-3.929, -20.039, 15.37], [-1.341, -19.184, 15.327], [-12.933, -12.081, 17.313], [-10.305, -11.413, 17.301], [-7.748, -10.636, 17.221], [-5.199, -10.014, 17.276], [-12.112, -14.866, 17.277], [-9.6, -14.098, 17.323], [-6.978, -13.489, 17.305], [-4.461, -12.73, 17.272], [-11.364, -17.591, 17.282], [-8.825, -16.963, 17.243], [-6.264, -16.197, 17.3], [-3.642, -15.526, 17.303], [-8.131, -19.576, 17.337], [-5.542, -18.947, 17.316], [-2.942, -18.352, 17.313], [-11.222, -13.109, 19.185], [-8.654, -12.42, 19.185], [-6.087, -11.73, 19.185], [-14.523, -11.04, 19.185], [-10.488, -15.868, 19.185], [-7.921, -15.178, 19.185], [-5.354, -14.489, 19.185], [-13.789, -13.799, 19.185], [-9.755, -18.627, 19.185], [-7.187, -17.937, 19.185], [-4.62, -17.248, 19.185], [-2.053, -16.558, 19.185], [-11.955, -10.35, 19.185], [-3.887, -20.006, 19.185], [-1.319, -19.317, 19.185], [-12.872, -12.075, 21.102], [-10.305, -11.385, 21.102], [-7.738, -10.695, 21.102], [-5.17, -10.006, 21.102], [-12.139, -14.834, 21.102], [-9.571, -14.144, 21.102], [-7.004, -13.454, 21.102], [-4.437, -12.764, 21.102], [-11.405, -17.592, 21.102], [-8.838, -16.903, 21.102], [-6.27, -16.213, 21.102], [-3.703, -15.523, 21.102], [-8.104, -19.662, 21.102], [-5.537, -18.972, 21.102], [-2.97, -18.282, 21.102]]}, "notes_on_the_results": {"warnings": ["The ceramic's top, from which the height is taken, is at its highest N, and 0.30 Å above the bare face's. Of the atoms in its outer 1 Å, 2 of 8 N have risen by 0.28 to 0.30 Å, 7 of 8 Ga have risen by 0.11 to 0.39 Å and 5 of 8 N have sunk by 0.10 to 0.21 Å. The rest have kept their heights within 0.1 Å."]}, "run_times": ["search of a film's placings with PET-MAD (156 atoms): 112 s on 16 vCPUs (Intel Xeon).", "r²SCAN+rVV10 relaxation of a slab, 5 runs (60 to 156 atoms): 44 to 2,133 s each on 16 vCPUs (AMD EPYC, Intel Xeon).", "r²SCAN+rVV10 levels of a slab (156 atoms): 144 s on 16 vCPUs (AMD EPYC)."]}